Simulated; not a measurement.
{"formula": "PuReB4", "space_group": "Pbam", "property": "magnetic ground state among collinear orders", "method": {"name": "r²SCAN", "program": "dft", "known_error": "On compounds of Ce, Yb and the actinides in our tests, it told rightly whether a magnet has a net moment or is an antiferromagnet in 29 of 41, and gave moments to 30 of 43 that have no magnetic order."}, "notes": ["The moments are spins alone, and a site's is that within a sphere whose radius is about 0.4 of its atom's shortest bond.", "The values with spin–orbit coupling rest on a further run, with no atom moved and the spins started along c. All the others leave it out.", "A partly filled 5f shell has several states in r²SCAN, and a calculation can end in one that is up to 0.1 eV per atom above the lowest, with another gap and another ranking of the magnetic orders. In our tests, r²SCAN's volumes for metals with moments on plutonium ran from 6% too small to 10% too large.", "The moments on plutonium are the spins alone, without the orbital moment, which opposes the spin and is usually as large or larger. The real moments on plutonium, and their order, may be quite different, and in many such metals they vanish. With five 5f electrons plutonium's real moment is about 1 μB at most, and with six it is zero, so a larger spin here doesn't mean a larger real moment.", "The fillings of the 5f orbitals in these states weren't compared, so some of the difference between them may not be a coupling of the spins.", "DFT can miss strong correlation in the 5f bands of plutonium, so the real states at the Fermi level may be quite different.", "r²SCAN can give a metal moments that are too large, or that the real one lacks, and can choose the wrong order."], "caution": "Some of these results are doubtful; see the notes after them.", "values": {"magnetic_order": "antiferromagnetic", "kind_of_order_is_decided_in_this_method": true, "net_moment_μB_per_formula_unit": 0.0, "site_moments_μB": {"Pu": [4.3, -4.3], "Re": [0.03, -0.03]}, "with_spin_orbit": {"sizes_of_spin_moments_μB": {"Pu": 4.02}}, "without_it_on_the_same_k_points": {"sizes_of_spin_moments_μB": {"Pu": 4.3}}, "list_of_orders": [{"order": "spins opposed in all of the Pu–Pu pairs at 3.60 Å, all at 3.78 Å and all at 3.81 Å", "energy_meV_per_magnetic_atom": -50}, {"order": "the ground state's order (spins opposed in all of the Pu–Pu pairs at 3.60 Å, half at 3.78 Å and all at 3.81 Å)", "energy_meV_per_magnetic_atom": -49}, {"order": "spins opposed in all of the Pu–Pu pairs at 3.60 Å, all at 3.78 Å and none at 3.81 Å", "energy_meV_per_magnetic_atom": -36}, {"order": "spins opposed in all of the Pu–Pu pairs at 3.60 Å, none at 3.78 Å and all at 3.81 Å", "energy_meV_per_magnetic_atom": -31}, {"order": "parallel spins", "energy_meV_per_magnetic_atom": 0}]}, "structure": {"cell": {"a": 5.983, "b": 11.591, "c": 3.608}, "sites": [["Pu", "4g", 0.1261, 0.1502, 0], ["Re", "4g", 0.1344, 0.4107, 0], ["B", "4h", 0.0247, 0.6916, 0.5], ["B", "4h", 0.1137, 0.5469, 0.5], ["B", "4h", 0.1369, 0.9683, 0.5], ["B", "4h", 0.2136, 0.8142, 0.5]], "relaxed_in": "r²SCAN", "starting_structure": "a calculated one from the Materials Project"}, "ground_state": {"method": "r²SCAN", "program": "dft", "energy_above_hull_meV_per_atom": 0}, "notes_on_the_results": {"notes": ["By their coarse meshes of k-points, the list's energies can be several meV off.", "Spins are opposed in all of the Pu–Pu pairs at 3.61 Å and in 2/3 at 3.79 Å.", "This is the lowest state found from 13 collinear starts. The list's distances and energies, per Pu, are from rougher runs with fewer k-points, on the structure relaxed from parallel spins. With the two compared states relaxed and with the full k-points, this state lies 52 meV per Pu below parallel spins. The order that is lowest in the list has no final run to set against this one, so the pattern of the opposed spins is in doubt. The list leaves out further states, from −26 up.", "Spin–orbit coupling takes the ground state's density of states at the Fermi level from 0.26 to 0.41 per eV per atom."]}}